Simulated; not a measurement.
{"formula": "Y7Fe2Te2", "space_group": "Imm2", "property": "electric field gradients and quadrupole couplings", "method": {"name": "r²SCAN", "program": "dft", "known_error": "In our tests on 74 crystals, none a known magnet or with a U, 83 quadrupole couplings lay typically 10% from the measured ones, but small ones can be far off, and in four salts with nearly degenerate d orbitals Fe's Mössbauer splittings were mostly 1.6 to 3 times too large."}, "notes": ["The gradients are for atoms at rest. Vzz is the tensor's principal value of largest size. A site's number counts its element's sites in the structure's order.", "Spin–orbit coupling is left out, which can move the gradients at and beside Te. In our tests it moved some heavy elements' by next to nothing, and Bi's in Bi₂Se₃ by over half.", "The gradients are those of the magnetic state, whose order, uneven filling of the orbitals or slight distortion can give a site a gradient or an asymmetry that the structure's symmetry forbids. Where it makes a site's atoms differ, the largest is given.", "The remaining notes are on the crystal's structure and ground state.", "r²SCAN can give a metal moments that are too large, or that the real one lacks, and can choose the wrong order."], "caution": "Some of these results are doubtful; see the notes after them.", "structure": {"cell": {"a": 4.012, "b": 15.768, "c": 9.49}, "sites": [["Y", "2a", 0, 0, 0], ["Y", "4d", 0, 0.1315, 0.4084], ["Y", "4d", 0, 0.3129, 0.6214], ["Y", "4d", 0, 0.3544, 0.2545], ["Fe", "4d", 0, 0.2359, 0.9252], ["Te", "2a", 0, 0, 0.6598], ["Te", "2b", 0, 0.5, 0.7571]], "relaxed_in": "r²SCAN", "starting_structure": "a calculated one from the Alexandria database"}, "values": {"sites": {"Y1": {"Vzz_1e21_V_per_m2": -4.94, "asymmetry": 0.22}, "Y2": {"Vzz_1e21_V_per_m2": -3.45, "asymmetry": 0.86}, "Y3": {"Vzz_1e21_V_per_m2": 2.96, "asymmetry": 0.16}, "Y4": {"Vzz_1e21_V_per_m2": 1.43, "asymmetry": 0.47}, "Fe": {"Vzz_1e21_V_per_m2": 3.31, "asymmetry": 0.29, "Vzz_axis": "towards a neighbouring Y"}, "Te1": {"Vzz_1e21_V_per_m2": -8.8, "asymmetry": 0.25}, "Te2": {"Vzz_1e21_V_per_m2": 4.55, "asymmetry": 0.88}}}, "ground_state": {"method": "r²SCAN", "program": "dft", "energy_above_hull_meV_per_atom": 54, "magnetic_order": "antiferromagnetic", "kind_of_order_is_decided_in_this_method": false}, "notes_on_the_results": {"notes": ["By Löwdin's projections, Fe's d orbitals hold 6.75 electrons, and dxy + dx²−y² − (dxz + dyz)/2 − dz² is +0.14, with z along the axis of Vzz. These counts move charge from anions to cations, so they compare only between sites with like neighbours, and to about 0.03 electron. A positive imbalance makes Vzz more positive, but uneven p orbitals, which aren't counted, often outweigh it.", "At Y1, Y2, Y3, Y4, Te1 and Te2, a coarser mesh of k-points may change the gradient by up to a quarter, or by 0.04 × 10²¹ V/m² where it is small.", "Where the asymmetry is near 1, Vzz's sign and axis say little.", "The remaining notes are on the crystal's structure and ground state.", "The magnetic order is undecided, since the lowest states are too close to rank with confidence.", "Against the structure on which the magnetic orders were first compared, the lowest one's relaxation strains the crystal by up to 1.7% and shifts atoms by up to 0.05 Å."]}, "run_times": {"this_property": ["r²SCAN single point with electric field gradients, 2 runs (22 atoms, spin-polarised): 6.1 min (144 k-points) and 8.1 min (300 k-points) on 16 vCPUs (AMD EPYC).", "r²SCAN single point (22 atoms, 160 k-points, spin-polarised): 3.6 min on 16 vCPUs (AMD EPYC).", "Together these used 4.7 vCPU-hours."]}}